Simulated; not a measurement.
{"title": "A matched pair for the selective deposition of Ru: Ru(tmm)(CO)₃, with aniline as the inhibitor, on Ru(0001) and on GaN", "precursor": "Ru(tmm)(CO)₃ [tricarbonyl(trimethylenemethane)ruthenium]", "inhibitor": "aniline", "co-reactant": "H₂ [hydrogen]", "series": ["Selective deposition: Ru(tmm)(CO)₃ [tricarbonyl(trimethylenemethane)ruthenium], after aniline, on two surfaces. The first is bare Ru(0001), and the second is each member in turn"], "method": "Plane-wave PAW DFT, on periodic slabs. Learned potentials quenched any glass and proposed the poses and paths, and r²SCAN+rVV10 refined the lowest, so it gives the structures, bond lengths and charges. The other functionals' energies are single points on those structures, with hybrids only where the slab has a gap. A lower pose or path may exist, and only a few sorts of first reaction were searched. On a layer those were up to three sorts at what is left of the surface, and one attack on the inhibitor.", "known_errors": "Such calculations failed our test of whether they predict a measured selectivity. A kinetic rule, which we fixed beforehand, turned their energies into a call of growth on one surface, on the other, or with no selectivity. It was right for 22 of 50 published cases (44%), where always saying “no selectivity” is right for 25. Of the 25 selective cases it got 6 and had 3 backwards, and it called 9 of the other 25 selective. Where all the functionals agreed it was right for 19 of 38. On 24 further cases it got 11, as does that same guess. This tests the slabs, the energies and that rule together, and says nothing of any one energy's accuracy. The simpler comparisons of rates that are given here weren't tested themselves, and neither they nor the methods' agreement should be read as a forecast of whether or where a film grows. Each surface is one small, ideal patch, which is taken to stay as it is. A rate is that of the most reactive site that was found, however scarce, so a face with few such sites can seem as reactive as one with many. Steps, grain boundaries, dirt, later reactions, the precursor's decomposition in the gas and the growth of nuclei are left out, so a ratio of first steps' rates isn't a film's selectivity. This method's transition states missed our check against measurements: r²SCAN+rVV10 put 18 of 19, mostly of small molecules on silicon and metals, lower against the gas than experiments do, and was off by 0.38 eV on average (76% of their mean size, or 3.7 decades in a rate at 250 °C), and rev-vdW-DF2 by 0.30 eV (59%). A second check judged r²SCAN+rVV10's mean errors by pass marks that we fixed beforehand. Its measurements are mostly of small molecules, and its desorptions mostly of weakly bound ones, near 200 K. The 55 free-energy barriers to desorption from metals were 22% off, mostly too high, which passes, but is no better than guessing one value for all (rev-vdW-DF2 was 30% off, mostly too low, and misses). Without Au and Ag r²SCAN+rVV10's error is 32%, which would miss. The 31 on bare oxides and graphite were 18% off, which passes (rev-vdW-DF2 was 29% off, and misses). The 20 prefactors of desorption were 1.5 decades off, mostly too high, which only just passes, but is no better than guessing one value for all. The 16 free-energy barriers to a first reaction on metals were 26% off, mostly too low, which misses (rev-vdW-DF2 was 26% off, mostly too low, and misses). The 14 free-energy barriers to a layer's decomposition on metals were 51% off, mostly too high, which misses, and is no better than guessing one value for all (rev-vdW-DF2 was 50% off, and misses). The worst was four times too high, in a perfect layer that left its fragments no free site, and 3 more layers gave no value. The 10 chances that a precursor reacts at a collision were 4.2 decades off, too high in 8, which misses, and is no better than guessing one value for all (rev-vdW-DF2 was 4.0 decades off, too high in 8, and misses). About half of those references are our estimates from the dose that saturates a face, whereas the calculation is for its best site. The 12 chances that H₂ or CH₄ reacts at a collision with a metal were 1.6 decades off, too high in 12, which passes (rev-vdW-DF2 was 1.0 decades off, too high in 10, and passes). The 43 full layers' densities were 27% off, which misses. On metals the outcome was right for 42 of 43 molecules that react on heating, and 18 of 27 that leave whole, which misses. Another 5 of its slowest cases hadn't ended. No rate was checked for a precursor of Mo, Ru or Hf, on a native oxide, or for any precursor on a layer. The GaN slab isn't in its lowest form. The values here count from the slab as it was prepared, unless they say otherwise.", "definitions": "Energies are electronic ones, in eV, with no zero-point term. A binding energy, a top and a reaction energy count from the surface and the molecule apart, and are negative where they lie lower. A reaction's top is its highest saddle, or what stands in for one, and its products may lie higher still. Its barrier is that top above the whole molecule's bound state, as it's given. No barrier was searched between that state and the gas or a path's start, so the desorption barrier is taken as the binding's size. A reaction's values are those of the site where its path was followed, and its product may lie lower at another. A table of the fastest reaction's rates takes each method's own fastest at each temperature. But on a layer each reaction's way in from the gas was followed too, and gives the top where it's the harder step. A layer's loss counts from the intact layer, with any co-reactant apart. It's that of one of the better-held molecules, so a weaker one may go sooner, and the last ones later. A method that has no value for it is given r²SCAN+rVV10's in the fates. Those and the uptakes are a freshly dosed layer's, before any co-reactant. A star marks what is bound to the surface, and ·H a molecule or ligand that has taken up a hydrogen.", "rates": {"about": "Rates are by transition-state theory, from each named method's energies on r²SCAN+rVV10's structures, with a value for each temperature. The spread is the range of the methods' logarithms. rev-vdW-DF2 and optB88-vdW are close kin, so their agreement shows little. Gases are ideal, with their translation, rigid rotation, symmetry number and spin. Calculated vibrations are r²SCAN+rVV10's harmonic ones, of the whole molecule and of the surface's light atoms that it engages. A small imaginary one counts as real, and any under 50 cm⁻¹ is raised to that. Estimated vibrations come from a rule of ours, which turns a gas's rigid motions into soft vibrations and is fitted to calculated ones, so their prefactors are only typical ones. On 919 calculated states, most of them outside that fit, it misses the free energy's thermal part by 12% on average (about 13-fold in a rate at 280 °C), and by far more with bulky ligands, so it's shifted to match a like calculated state where there is one. For a bulky precursor that is bonded or reacting on an insulator's layer, that shift instead comes from fits of ours to how tightly its structure is held, made on about 4,000 calculated states. With each face left out in turn, they miss those states' thermal part by 5% on average (about threefold in a rate at 250 °C). They're less sure in the most crowded states, and at a top that is no saddle. On a conductor's layer the same fits are used, and are less sure, since they were made on insulators. They're corrected there by half of their mean miss on the clean face, for that precursor or else for others. Every site is taken to cover 0.2 nm², to match the calculated one, to ignore its neighbours and to trap each molecule that strikes it while it's empty. Desorption follows from that by detailed balance. “At once” marks a constant over kT/h, about 10¹³ s⁻¹, where this theory fails and no spread is given. A reaction's rate is how fast an unreacted site is converted for good, if that were its only reaction. A product can fall back until its by-product leaves, or until a further step uses it up, which is assumed to take a second. Only the time that a site spends unreacted is counted, so a rate can exceed that step's. A layer's group that leaves as a molecule counts as lost only once it's in the gas. An H atom that splits off an arriving molecule on a metal is assumed not to return. The rate includes the wait for a molecule, so it can't exceed the collisions, and methods that all reach that limit may still differ on the barrier. Tunnelling, other conformers and a weakly bound molecule's free gliding are left out, so the spread isn't the whole error. These are single steps on an ideal face, and not rates of growth.", "celsius": [150, 250, 350], "pressures_Pa": {"precursor": 10, "inhibitor": 100, "co-reactant": 100}}, "surfaces": {"Ru(0001)": {"is": "bare Ru(0001)", "work_function_eV": {"r²SCAN+rVV10": 5.15}}, "GaN": {"is": "GaN(0001), with OH on three in four of the top Ga atoms and H₂O on the rest", "note": "The slab is undoped, so the field of the crystal's spontaneous polarisation isn't screened by carriers.", "slab's_band_edges_from_the_vacuum_eV": {"r²SCAN+rVV10": {"highest_filled": -6.6, "lowest_empty": -3.56}, "HSE06-D3(BJ)": {"highest_filled": -7.2, "lowest_empty": -3.44}}}}, "precursor_on_the_clean_surfaces": {"Ru(0001)": {"cell": "1.01 nm², 64 atoms before the gas, 3×3 k-points and 540 eV", "doubts": ["Some of these results are doubtful; see the notes after them."], "whole_molecule": {"held_by": "10 bonds between its C and the face's Ru, 3 bonds between its Ru and the face's Ru and 1 bond between its O and the face's Ru", "shortest_distances_Å": {"its C to the face's Ru": 2.0, "its Ru to the face's Ru": 2.66, "its O to the face's Ru": 2.19}, "its_most_stretched_bond": "Ru–C, by 61%", "bader_charge_of_the_bound_molecule_e": -1.39, "binding_energy_eV": {"r²SCAN+rVV10": -4.17, "rev-vdW-DF2": -3.54, "optB88-vdW": -3.2, "spread": "0.97 eV (23%)"}, "vibrations": "calculated", "desorption": {"log10_prefactor_per_second_at_250_C": 18.9, "log10_rate_constant_per_second": {"r²SCAN+rVV10": [-32.3, -22.5, -15.8], "rev-vdW-DF2": [-24.7, -16.3, -10.7], "optB88-vdW": [-20.7, -13.1, -8.0], "spread": [11.6, 9.4, 7.8]}}}, "fastest_reaction_by_r²SCAN+rVV10_at_250_C": {"equation": "Ru(tmm)(CO)₃ → C₇H₅O₃Ru* + H*, by C–H scission", "doubts": ["Its top is the highest structure on the lowest way through all that DFT's search calculated, and may be no true saddle.", "Some of these results are doubtful; see the notes after them."], "sort": "scission of one of its C–H bonds", "lengths_at_its_top_Å": {"C–H, parting": 1.57}, "bader_charge_of_the_gas's_atoms_at_its_end_e": -1.74, "barrier_eV": {"r²SCAN+rVV10": 0.26, "rev-vdW-DF2": 0.26, "optB88-vdW": 0.31, "spread": "0.05 eV (19%)"}, "top_eV": {"r²SCAN+rVV10": -3.91, "rev-vdW-DF2": -3.27, "optB88-vdW": -2.89, "spread": "1.02 eV (26%)"}, "vibrations": "calculated", "log10_prefactor_per_second_at_250_C": 13.1, "notes_on_the_results": {"doubts": ["An approximate top stands in for its transition state, so its rate is rough."]}}, "other_reactions": [{"equation": "Ru(tmm)(CO)₃ → Ru(tmm)(CO)₂* + CO*", "doubts": ["Some of these results are doubtful; see the notes after them."], "r²SCAN+rVV10": {"top_eV": -3.94}, "notes_on_the_results": {"doubts": ["At 250 °C its product mostly falls back.", "Its top has no imaginary vibration among the atoms that were moved, so it's very flat, or needs more of the face to move.", "Its reaction energy is that of a lower form of the product, to which no way was calculated."]}}], "notes_on_the_results": {"doubts": ["The bound molecule has a bond far longer than in the gas (Ru–C, by 61%), so it's only loosely called whole. Its binding, and the barriers that count from it, are those of a molecule that has already opened or partly come apart."]}}}, "inhibitor_on_the_clean_surfaces": {"Ru(0001)": {"cell": "1.01 nm², 64 atoms before the gas, 3×3 k-points and 510 eV", "whole_molecule": {"held_by": "3 bonds between its C and the face's Ru and 1 bond between its N and the face's Ru", "shortest_distances_Å": {"its C to the face's Ru": 2.15, "its N to the face's Ru": 2.21}, "its_most_stretched_bond": "C–C, by 4%", "bader_charge_of_the_bound_molecule_e": -0.29, "binding_energy_eV": {"r²SCAN+rVV10": -3.48, "rev-vdW-DF2": -3.03, "optB88-vdW": -2.75, "spread": "0.73 eV (21%)"}, "vibrations": "calculated", "desorption": {"log10_prefactor_per_second_at_250_C": 19.0, "log10_rate_constant_per_second": {"r²SCAN+rVV10": [-22.2, -14.3, -8.9], "rev-vdW-DF2": [-16.8, -10.0, -5.3], "optB88-vdW": [-13.5, -7.2, -3.0], "spread": [8.7, 7.1, 5.9]}}}, "fastest_reaction_by_r²SCAN+rVV10_at_250_C": {"equation": "aniline → NHPh* + H*, by N–H scission", "doubts": ["Some of these results are doubtful; see the notes after them."], "sort": "scission of its N–H bond", "lengths_at_its_top_Å": {"N–H, parting": 1.45}, "bader_charge_of_the_gas's_atoms_at_its_end_e": -1.01, "barrier_eV": {"r²SCAN+rVV10": 0.95, "rev-vdW-DF2": 0.91, "optB88-vdW": 0.94, "spread": "0.04 eV (4%)"}, "top_eV": {"r²SCAN+rVV10": -2.53, "rev-vdW-DF2": -2.12, "optB88-vdW": -1.8, "spread": "0.73 eV (29%)"}, "reaction_energy_eV": {"r²SCAN+rVV10": -3.47, "rev-vdW-DF2": -3.03, "optB88-vdW": -2.73, "spread": "0.74 eV (21%)"}, "vibrations": "calculated and estimated", "log10_prefactor_per_second_at_250_C": 13.3, "notes_on_the_results": {"doubts": ["By r²SCAN+rVV10 at 250 °C its H could return within a second, so its rate holds only if that H is carried off.", "Its reaction energy is that of a lower form of the product, to which no way was calculated."]}}, "log10_rate_of_the_fastest_reaction_per_site_per_second": {"r²SCAN+rVV10": [4.1, 5.3, 5.3], "rev-vdW-DF2": [4.6, 5.3, 5.3], "optB88-vdW": [4.2, 5.3, 5.3], "spread": [0.5, 0.0, 0.0]}, "other_reactions": [{"equation": "aniline → C₆H₆N* + H*, by C–H scission", "r²SCAN+rVV10": {"top_eV": -2.55, "reaction_energy_eV": -3.14}}]}, "GaN": {"whole_molecule": {"held_by": "1 hydrogen bond between its N and the face's H and 1 hydrogen bond between its H and the face's O", "shortest_distances_Å": {"its N to the face's H": 1.82, "its H to the face's O": 2.1}, "bader_charge_of_the_bound_molecule_e": 0.06, "binding_energy_eV": {"r²SCAN+rVV10": -0.75, "rev-vdW-DF2": -0.67, "optB88-vdW": -0.83, "HSE06-D3(BJ)": -0.77, "ωB97M-V": -0.72, "spread": "0.16 eV (21%)"}, "vibrations": "calculated", "desorption": {"log10_prefactor_per_second_at_250_C": 17.5, "log10_rate_constant_per_second": {"r²SCAN+rVV10": [9.8, 11.3, 12.3], "rev-vdW-DF2": [10.7, 12.0, 12.9], "optB88-vdW": [8.8, 10.5, 11.6], "HSE06-D3(BJ)": [9.6, 11.1, 12.1], "ωB97M-V": [10.1, 11.5, 12.5], "spread": [1.9, 1.5, 1.3]}}}, "fastest_reaction_by_r²SCAN+rVV10_at_250_C": {"equation": "OH* + aniline → NHPh* + H₂O", "sort": "condensation of its N–H with the face's O–H group", "lengths_at_its_top_Å": {"N–H, parting": 1.28, "H–O, forming": 1.17, "Ga–N, forming": 2.0}, "barrier_eV": {"r²SCAN+rVV10": 1.09, "rev-vdW-DF2": 1.19, "optB88-vdW": 1.27, "HSE06-D3(BJ)": 1.11, "ωB97M-V": 1.27, "spread": "0.18 eV (17%)"}, "top_eV": {"r²SCAN+rVV10": 0.35, "rev-vdW-DF2": 0.52, "optB88-vdW": 0.44, "HSE06-D3(BJ)": 0.34, "ωB97M-V": 0.54, "spread": "0.20 eV (57%)"}, "reaction_energy_with_the_by_product_in_the_gas_eV": {"r²SCAN+rVV10": 0.49, "rev-vdW-DF2": 0.52, "optB88-vdW": 0.44, "HSE06-D3(BJ)": 0.34, "ωB97M-V": 0.48, "spread": "0.18 eV (37%)"}, "desorption_barrier_of_the_by_product_eV": {"r²SCAN+rVV10": 0.79, "rev-vdW-DF2": 0.71, "optB88-vdW": 0.74, "HSE06-D3(BJ)": 0.73, "ωB97M-V": 0.7, "spread": "0.09 eV (11%)"}, "vibrations": "calculated", "log10_prefactor_per_second_at_250_C": 10.0}, "log10_rate_of_the_fastest_reaction_per_site_per_second": {"r²SCAN+rVV10": [-6.1, -5.4, -4.9], "rev-vdW-DF2": [-8.2, -7.1, -6.3], "optB88-vdW": [-7.3, -6.3, -5.7], "HSE06-D3(BJ)": [-6.1, -5.3, -4.8], "ωB97M-V": [-8.5, -7.3, -6.5], "spread": [2.4, 2.0, 1.7]}}}, "inhibitor_layers": {"Ru(0001)": {"form": "a layer of C₆H₆N from aniline, held by N–Ru and C–Ru bonds (aniline → C₆H₆N* + ½ H₂)", "molecules_in_the_cell": 3, "molecules_per_nm2": 1.9, "height_Å": 2.6, "bonds_to_the_face": {"N–Ru": {"for_each_molecule": 1.0, "mean_Å": 2.14}, "C–Ru": {"for_each_molecule": 4.7, "mean_Å": 2.28}}, "share_of_the_face_hidden_from_above": 0.74, "widest_opening_from_above_Å": 3.6, "widest_opening_with_one_missing_Å": 6.8, "energy_of_adding_the_first_eV": {"r²SCAN+rVV10": -2.85, "rev-vdW-DF2": -2.47, "optB88-vdW": -2.26, "spread": "0.59 eV (21%)"}, "loss_by_H₂": {"equation": "C₆H₆N* + H₂ → aniline + H*", "doubts": ["Some of these results are doubtful; see the notes after them."], "top_eV": {"rev-vdW-DF2": -0.07, "optB88-vdW": 0.04}, "note": "In r²SCAN+rVV10 its top is crossed far faster than this, and the rate is set by the escape of what leaves.", "reaction_energy_with_the_by_product_adsorbed_eV": {"rev-vdW-DF2": -0.86, "optB88-vdW": -0.77}, "reaction_energy_with_the_by_product_in_the_gas_eV": {"r²SCAN+rVV10": 1.84, "rev-vdW-DF2": 1.58, "optB88-vdW": 1.45, "spread": "0.39 eV (21%)"}, "vibrations": "calculated", "log10_rate_per_molecule_per_second": {"r²SCAN+rVV10": [-14.5, -9.3, -6.3], "rev-vdW-DF2": [-10.7, -6.8, -4.2], "optB88-vdW": [-9.2, -5.6, -3.2], "spread": [5.3, 3.7, 3.1]}, "notes_on_the_results": {"doubts": ["The layer is crowded, in that its weakest molecule gains 0.5 eV less than a lone one in r²SCAN+rVV10. Any one molecule's loss can relieve that, so a fast loss may only thin the layer."]}}}, "GaN": {"form": "a layer of C₆H₆N from aniline, held by N–Ga bonds, in place of some of the face's OH (aniline + OH* → C₆H₆N* + H₂O)", "doubts": ["Some of these results are doubtful; see the notes after them."], "molecules_in_the_cell": 3, "molecules_per_nm2": 2.9, "height_Å": 5.0, "bonds_to_the_face": {"N–Ga": {"for_each_molecule": 1.0, "mean_Å": 2.09}}, "hydrogen_bonds": {"its N–H to the face's O": {"for_each_molecule": 2.0, "mean_Å": 1.87}}, "share_of_the_face_hidden_from_above": 0.71, "widest_opening_from_above_Å": 3.7, "widest_opening_with_one_missing_Å": 5.5, "face's_protons_left_in_the_cell": {"O–H": 9}, "energy_of_adding_the_first_eV": {"r²SCAN+rVV10": 0.07, "rev-vdW-DF2": 0.11, "optB88-vdW": -0.02, "HSE06-D3(BJ)": -0.06, "ωB97M-V": -0.04, "spread": "0.17 eV"}, "notes_on_the_results": {"doubts": ["By r²SCAN+rVV10 this form wouldn't be taken up in 100 s at 100 Pa and then stay for a second, between 100 and 300 °C, so the layer may not form.", "A proton moved as the first molecule relaxed, so that its energy is that of C₆H₇N, and not quite its equation's.", "Its first molecule's energy is +0.07 eV in r²SCAN+rVV10, where the separate calculation of its reactions on the clean face gave +0.49, at another site or in another pose or cell."]}}}, "precursor_on_a_full_layer": {"Ru(0001)": {"cell": "1.57 nm², with 139 atoms in the slab and its layer, 2×2 k-points and a cutoff of 540 eV", "not_searched": ["No further reaction was searched, since in the learned potential the precursor reacts freely with the face itself."], "whole_molecule": {"held_by": "bonding of its C to the face's Ru, bonding of its Ru to the face's Ru, bonding of its O to the face's Ru and hydrogen bonding of its O to an inhibitor's H", "shortest_distances_Å": {"its C to the face's Ru": 1.94}, "height_of_its_Ru_above_the_undisturbed_layer's_highest_heavy_atom_Å": 0.1, "bader_charge_of_the_bound_molecule_e": -1.5, "binding_energy_eV": {"r²SCAN+rVV10": -3.82, "rev-vdW-DF2": -3.33, "optB88-vdW": -3.19, "spread": "0.63 eV (16%)"}, "vibrations": "estimated", "desorption": {"log10_prefactor_per_second_at_250_C": 20.4, "log10_rate_constant_per_second": {"r²SCAN+rVV10": [-24.7, -16.1, -10.2], "rev-vdW-DF2": [-18.9, -11.3, -6.3], "optB88-vdW": [-17.1, -9.9, -5.1], "spread": [7.6, 6.2, 5.1]}}}, "fastest_reaction_by_r²SCAN+rVV10_at_250_C": {"equation": "Ru(tmm)(CO)₃ → Ru(tmm)(CO)₂* + CO*", "doubts": ["Some of these results are doubtful; see the notes after them."], "sort": "scission of its Ru–CO bond", "lengths_at_its_top_Å": {"Ru–C, parting": 2.75}, "barrier_eV": {"r²SCAN+rVV10": 0.11, "rev-vdW-DF2": 0.12, "optB88-vdW": 0.13, "spread": "0.02 eV (18%)"}, "top_eV": {"r²SCAN+rVV10": -3.72, "rev-vdW-DF2": -3.21, "optB88-vdW": -3.06, "spread": "0.66 eV (18%)"}, "reaction_energy_eV": {"r²SCAN+rVV10": -4.05, "rev-vdW-DF2": -3.57, "optB88-vdW": -3.37, "spread": "0.68 eV (17%)"}, "vibrations": "estimated", "log10_prefactor_per_second_at_250_C": 12.9, "notes_on_the_results": {"doubts": ["By r²SCAN+rVV10 at 250 °C its product mostly falls back, so its rate rests on the assumed further step, and would be higher if that is quicker."]}}, "log10_rate_of_the_fastest_reaction_per_site_per_second": {"r²SCAN+rVV10": [2.9, 2.4, 2.0], "rev-vdW-DF2": [2.9, 2.4, 2.1], "optB88-vdW": [2.3, 1.9, 1.6], "spread": [0.6, 0.5, 0.5]}}, "GaN": "It wasn't calculated, since this layer isn't shown to stay at any of these temperatures, by any of the methods."}, "precursor_on_a_layer_with_one_molecule_missing": {"Ru(0001)": {"cell": "1.57 nm², with 126 atoms in the slab and its layer, 2×2 k-points and a cutoff of 540 eV", "not_searched": ["No further reaction was searched, since in the learned potential the precursor reacts freely with the face itself."], "whole_molecule": {"held_by": "bonding of its C to the face's Ru, bonding of its Ru to the face's Ru and bonding of its O to the face's Ru", "shortest_distances_Å": {"its C to the face's Ru": 1.94}, "height_of_its_Ru_above_the_undisturbed_layer's_highest_heavy_atom_Å": 0.1, "bader_charge_of_the_bound_molecule_e": -1.24, "binding_energy_eV": {"r²SCAN+rVV10": -4.12, "rev-vdW-DF2": -3.48, "optB88-vdW": -3.31, "spread": "0.81 eV (20%)"}, "vibrations": "estimated", "desorption": {"log10_prefactor_per_second_at_250_C": 18.9, "log10_rate_constant_per_second": {"r²SCAN+rVV10": [-30.0, -20.6, -14.3], "rev-vdW-DF2": [-22.3, -14.4, -9.1], "optB88-vdW": [-20.3, -12.8, -7.7], "spread": [9.7, 7.8, 6.6]}}}, "fastest_reaction_by_r²SCAN+rVV10_at_250_C": {"equation": "Ru(tmm)(CO)₃ → Ru(tmm)(CO)₂* + CO*", "doubts": ["Some of these results are doubtful; see the notes after them."], "sort": "scission of its Ru–CO bond", "lengths_at_its_top_Å": {"Ru–C, parting": 2.36}, "barrier_eV": {"r²SCAN+rVV10": 0.18, "rev-vdW-DF2": 0.15, "optB88-vdW": 0.12, "spread": "0.06 eV (33%)"}, "top_eV": {"r²SCAN+rVV10": -3.94, "rev-vdW-DF2": -3.33, "optB88-vdW": -3.19, "spread": "0.75 eV (19%)"}, "reaction_energy_eV": {"r²SCAN+rVV10": -4.14, "rev-vdW-DF2": -3.57, "optB88-vdW": -3.38, "spread": "0.76 eV (18%)"}, "vibrations": "estimated", "log10_prefactor_per_second_at_250_C": 12.9, "notes_on_the_results": {"doubts": ["By r²SCAN+rVV10 at 250 °C its product mostly falls back, so its rate rests on the assumed further step, and would be higher if that is quicker, as when its parts move apart on the metal or one of them desorbs."]}}, "log10_rate_of_the_fastest_reaction_per_site_per_second": {"r²SCAN+rVV10": [0.5, 0.4, 0.4], "rev-vdW-DF2": [1.3, 1.1, 1.0], "optB88-vdW": [1.1, 0.9, 0.8], "spread": [0.8, 0.7, 0.6]}}, "GaN": "It wasn't calculated, since this layer isn't shown to stay at any of these temperatures, by any of the methods."}, "comparison": {"about": "These are calculated steps on ideal slabs, and no forecast of whether or where a film grows, even where the methods agree. A rule that we built on such steps called 22 of 50 published cases of selective deposition rightly (44%), where always saying “no selectivity” gets 25. What follows comes from the same states as the rates above. The precursor's uptake is how often an empty site gains it for at least a second. Where the bound molecule stays that long, every collision is assumed to count, less any that a calculated saddle before that state turns back. Otherwise it's the collisions times the chance of its likeliest reaction that leaves its central atom there. It has a range where a product can fall back or carry that atom off, or where the whole molecule, if it ignored its neighbours, would fill most sites but leaves within a second, as the further step that uses that state up takes a second or no time. Where r²SCAN+rVV10 has a by-product leave within that second, its calculated exit is the further step, and gives no range. By our own criterion the inhibitor stays where a lone molecule takes the layer's form within 100 s at 100 Pa, and then can't return to the gas within a second. A form that loses an H to a metal, or an acidic one to a bare metallic nitride's N or a metal's adsorbed O (whose hop to the metal is assumed), stays instead unless it's over 0.2 eV uphill in free energy, with that H adsorbed or gone as H₂ at 0.1 Pa, and always where we lack the H's energy. The layer is then taken to be complete, unless heat removes one of its molecules, or takes one over the top of a scission on a metal (other than a β hydrogen's), within a second, which may only thin it, and the precursor then has no rate. Nor has it where a form that wouldn't last crosses such a top, or loses one of two fragments other than H, sooner than it returns to the gas. Otherwise, where no form stays the surface is taken to be clean, though a few molecules may still break there, and where only another form does, whose layer wasn't calculated, the precursor has no rate. A layer is full by our own cut-off on what a further molecule gains, and a missing molecule's site is as it was before the inhibitor came. Further bonds, cross-links and reactions of a molecule's leftover ligands are left out, and only a few sorts of loss were searched. A form that has given off a by-product is assumed not to return, though on a hydroxylated oxide it might, by taking a neighbouring OH's proton.", "the_inhibitor's_fate": {"Ru(0001)": {"note": "These leave out its decomposition, which has no calculated rate.", "r²SCAN+rVV10": ["stays unless it decomposes", "stays unless it decomposes", "stays unless it decomposes"], "rev-vdW-DF2": ["stays unless it decomposes", "stays unless it decomposes", "stays unless it decomposes"], "optB88-vdW": ["stays unless it decomposes", "stays unless it decomposes", "stays unless it decomposes"]}, "GaN": {"r²SCAN+rVV10": ["doesn't stay by the paths that were found", "doesn't stay by the paths that were found", "doesn't stay by the paths that were found"], "rev-vdW-DF2": ["doesn't stay by the paths that were found", "doesn't stay by the paths that were found", "doesn't stay by the paths that were found"], "optB88-vdW": ["doesn't stay by the paths that were found", "doesn't stay by the paths that were found", "doesn't stay by the paths that were found"], "HSE06-D3(BJ)": ["doesn't stay by the paths that were found", "doesn't stay by the paths that were found", "doesn't stay by the paths that were found"], "ωB97M-V": ["doesn't stay by the paths that were found", "doesn't stay by the paths that were found", "doesn't stay by the paths that were found"]}}, "log10_of_the_precursor's_uptake_on_Ru(0001)_over_that_on_GaN": {"without the inhibitor": {"rev-vdW-DF2": ["16.5 to 20.5", "14.3 to 17.3", "12.8 to 15.1"], "optB88-vdW": ["13.3 to 16.9", "11.7 to 14.5", "10.6 to 12.7"]}}, "at_250_C": {"the inhibitor": "By r²SCAN+rVV10, on Ru(0001) the inhibitor stays unless it decomposes, and on GaN it doesn't stay by the paths that were found. On Ru(0001) one more molecule would still lower the free energy, by about 0.2 eV, so a real layer may be denser, and may block better. On Ru(0001) no rate is given for the layer's loss by heat. The film's own surface is like Ru(0001), so in this model further doses of the inhibitor would fare on the film as they do there.", "without the inhibitor": "By r²SCAN+rVV10, on Ru(0001) the precursor binds by 4.2 eV and stays, and is assumed to be taken up at every collision, which is an upper limit, as any barrier on its way in is left out. On Ru(0001) its bound state already has a bond far longer than in the gas, and so is partly reacted. On GaN the precursor is taken up by reacting (Ru(tmm)(CO)₃ → Ru(tmm)(CO)₂* + CO), at under 10^-10 s⁻¹, or at about 10^-8 s⁻¹ if the product of another path (O–H* + Ru(tmm)(CO)₃ → O–Ru(CO)₃(tmm·H)*), which can fall back, is used up at once. Its calculated uptake is at least tenfold faster on Ru(0001) by all 3 methods."}}, "run_times": {"about": "Measured hours of all the calculations that this pair draws on, most of which other records share. A card is a GPU.", "programs": ["dft", "dft", "PET-MAD-S 1.6.0", "dft-python", "simple-dftd3 1.7"], "r²SCAN+rVV10": {"core_hours": 1608.21}, "rev-vdW-DF2": {"core_hours": 173.01}, "optB88-vdW": {"core_hours": 182.71}, "HSE06-D3(BJ)": {"core_hours": 251.05}, "ωB97M-V": {"core_hours": 786.99, "card_hours": 0.01}, "searches, and other runs": {"core_hours": 707.2, "card_hours": 0.29}}}